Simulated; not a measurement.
{"formula": "HgBeSe2", "space_group": "I-42d", "property": "electronic permittivity and Born charges", "method": {"name": "HSE06 perturbation theory, with the ions held, on the structure from r²SCAN", "program": "dft", "known_error": "In our tests of HSE06 on 19 crystals without moments, the electronic permittivity was typically 2% from the measured one, and at worst 35% too low."}, "notes": ["Those differ slightly, which adds to the error of any difference between the runs, and can by itself fail a check.", "The indices and the reflectance, at normal incidence, hold well below the gap and above the vibrations, and the polarisability is by Clausius and Mossotti's relation. A single permittivity is a mean over directions, and the single index and the reflectance follow from the mean electronic permittivity. The principal indices are listed lowest first, and the birefringence is their spread.", "Tensors have x along a and y in the plane of a and b, and a Born tensor is that of the atom at its site's listed position, with a row for each direction of the field.", "The structure's stability wasn't tested in HSE06.", "The values leave out spin–orbit coupling.", "The remaining notes are on the crystal's structure and ground state.", "The gap in r²SCAN is typically 20 to 30% too narrow, by our tests."], "caution": "Some of these results are doubtful; see the notes after them.", "values": {"electronic_permittivity": 7.39, "refractive_index": 2.72, "principal_refractive_indices": [2.622, 2.766, 2.766], "birefringence": 0.144, "reflectance_below_the_gap": 0.214, "electronic_polarisability_Å3_per_formula_unit": 14.5, "electronic_permittivity_tensor": [[7.65, 0, 0], [0, 7.65, 0], [0, 0, 6.87]], "born_charges_e": [{"site": "Hg", "mean": 2.66, "tensor": [[2.74, -0.31, 0], [0.31, 2.74, 0], [0, 0, 2.49]]}, {"site": "Be", "mean": 1.75, "tensor": [[1.73, 0.38, 0], [-0.38, 1.73, 0], [0, 0, 1.79]]}, {"site": "Se", "mean": -2.2, "tensor": [[-2.21, 0, 0], [0, -2.26, 0.29], [0, 0.2, -2.14]]}]}, "structure": {"cell": {"a": 5.743, "c": 10.849}, "sites": [["Hg", "4a", 0, 0, 0], ["Be", "4b", 0, 0, 0.5], ["Se", "8d", 0.3128, 0.25, 0.125]], "relaxed_in": "r²SCAN", "starting_structure": "a calculated one from the Alexandria database"}, "ground_state": {"method": "r²SCAN", "program": "dft", "energy_above_hull_meV_per_atom": 30, "magnetic_order": "none"}, "notes_on_the_results": {"notes": ["The field's k-mesh was a little too coarse. So HSE06's response is corrected by two thirds of the change that r²SCAN shows from that mesh to a converged one, since HSE06's electronic permittivity changed by about that share in our tests. Uncorrected, the mean electronic permittivity is 7.22.", "Where the gap without exact exchange is narrow or closed, as it is here, HSE06's electronic permittivity can be far off."]}, "run_times": {"this_property": ["HSE06 single point (8 atoms, 75 k-points): 20 s on 16 vCPUs (AMD EPYC).", "HSE06 DFPT permittivity and Born charges with their ground state (8 atoms, 75 k-points): 7.7 min on 32 vCPUs (AMD EPYC).", "r²SCAN DFPT permittivity and Born charges with their ground state (8 atoms, 75 k-points): 3.1 min on 4 vCPUs (AMD EPYC).", "r²SCAN DFPT permittivity and Born charges with their ground state (8 atoms, 147 k-points, further k-points of its own for the field's response): 33 s on 16 vCPUs (AMD EPYC).", "Together these used 4.5 vCPU-hours."]}}